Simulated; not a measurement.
{"formula": "SrMg5Cu2", "space_group": "Immm", "property": "orbital make-up of the electronic states", "method": {"name": "r²SCAN, with Löwdin's projections of the states", "program": "our DFT code", "known_error": "In our tests on 61 crystals, our DFT code and VASP agreed within 0.05 eV on a centre and 1 point on a share nine times in ten, but another choice of orbitals often changes a share by 10 to 60% of itself, and typically moves a centre by 0.1 eV, or by 0.3 for an early metal's d and 0.7 for a metal's p."}, "notes": ["Our DFT code projects the states on free atoms' orbitals, made orthogonal by Löwdin's method, and our own script averages over energy, so counts and shares are approximate.", "A shell's centre is the mean energy of the middle 80% of its filled states, over all its element's atoms, and its marks are the means around their 10% and 90% points. Its count includes its share of the bonds, so a formally empty shell has one too.", "Energies are from the Fermi level, and states are counted down to −12 eV. A shell may have gaps between its marks, so its centre is a mean and needn't be a level. Weight in a distant band can pull a mark far out, and the centre too.", "Densities of states are of both spins, and are converged to about 5%, except beside narrow peaks and in dips. Those at the Fermi level are averaged over about 0.1 eV, so beside a steep edge they take in its tail.", "The empty d shell of Sr is projected on for the shares, and not for the counts.", "The d shell of Sr is wide enough to take in part of the neighbours' states, so its weight at the Fermi level can be too high."], "caution": "Some of these results are doubtful; see the notes after them.", "structure": {"cell": {"a": 4.29, "b": 8.14, "c": 10.368}, "sites": [["Sr", "2a", 0, 0, 0], ["Mg", "2d", 0.5, 0, 0.5], ["Mg", "8l", 0, 0.1856, 0.3374], ["Cu", "4j", 0.5, 0, 0.2482]], "relaxed_in": "r²SCAN", "starting_structure": "a calculated one from the Alexandria database"}, "values": {"filled_shells": {"Cu 3d": {"electrons_per_atom": 9.9, "centre_eV": -3.09, "lower_mark_eV": -3.4, "upper_mark_eV": -2.8}}, "states_at_the_fermi_level_per_eV_per_atom": 0.51, "mean_states_per_eV_per_atom_in_ranges_from_the_fermi_level": {"−1.5 to 0 eV": 0.42, "−0.3 to 0 eV": 0.48, "0 to 0.3 eV": 0.51, "0 to 1.5 eV": 0.41}, "shares_at_the_fermi_level_percent": {"Sr 4d": 25, "Cu 3d": 3, "the rest": 72}, "states_at_the_fermi_level_per_eV_per_atom_of_its_element": {"Sr 4d": 1.04, "Cu 3d": 0.057}}, "ground_state": {"method": "r²SCAN", "program": "our DFT code", "energy_above_hull_meV_per_atom": 46, "magnetic_order": "none"}, "notes_on_the_results": {"notes": ["Within 1.5 eV of the Fermi level the density of states, per eV and atom and averaged over about 0.1 eV, is highest (0.52) at −0.45 eV. Within 1.5 eV of the Fermi level it is lowest (0.28) at +1.25 eV.", "The rest of the states lies in shells that aren't named, such as most elements' outer s, or in no orbital, as between the atoms. At the Fermi level it is so large that the named shells are a poor description. Most metals' empty p shells aren't projected on, so their neighbours' counts and shares take in part of that weight."]}, "run_times": {"this_property": ["Our DFT code, r²SCAN single point with density of states, 2 runs (8 atoms, 9×9×9 k-mesh, 17×17×17 k-mesh for the density of states): 38 to 40 s each on 16 vCPUs (AMD EPYC).", "Of these, the runs added for the analysis of the shells (methods run: r²SCAN) used 11 vCPU-minutes.", "Of these, the runs added for the analysis of the Fermi level (methods run: r²SCAN) used 10 vCPU-minutes.", "A calculation may also rest on runs that weren't added for it."]}}